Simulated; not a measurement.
{"formula": "Y3Au2In2", "space_group": "Cmmm", "property": "Mössbauer parameters", "of": {"nucleus": "197Au"}, "method": {"name": "r²SCAN", "program": "dft", "known_error": "Those of linear gold(I) were 11 to 38% too small, and those of square-planar gold(III) up to 1.9 mm/s off, most of all where the measured one is near zero. These runs use the DFT code's usual PAW data, as the ground state did."}, "notes": ["The hyperfine field rests on the calculated magnetic order, leaves out its orbital and dipolar parts, which can be as large, and isn't given as a value. It has hardly been tested at this nucleus, and may be several times off.", "Spin–orbit coupling is left out, which can move the gradients at and beside Au and In. In our tests it moved some heavy elements' by next to nothing, and Bi's in Bi₂Se₃ by over half.", "The gradients are those of the magnetic state, whose order, uneven filling of the orbitals or slight distortion can give a site a gradient or an asymmetry that the structure's symmetry forbids.", "The line was fitted to shifts from −1.47 to +2.45 mm/s, so one outside that range may be further off.", "The remaining notes are on the crystal's structure and ground state.", "r²SCAN can give a metal moments that are too large, or that the real one lacks, and can choose the wrong order."], "values": {"sites": {"Au": {"isomer_shift_mm_per_s": null, "quadrupole_splitting_mm_per_s": 4.04, "Vzz_1e21_V_per_m2": 37.6, "asymmetry": 0.26, "Vzz_axis": "along c", "contact_hyperfine_field_T": null}}}, "structure": {"cell": {"a": 4.415, "b": 21.985, "c": 3.516}, "sites": [["Y", "2a", 0, 0, 0], ["Y", "4i", 0, 0.165, 0], ["Au", "4j", 0, 0.2885, 0.5], ["In", "4j", 0, 0.42, 0.5]], "relaxed_in": "r²SCAN", "starting_structure": "a calculated one from the Alexandria database"}, "ground_state": {"method": "r²SCAN", "program": "dft", "energy_above_hull_meV_per_atom": 61, "magnetic_order": "antiferromagnetic"}, "notes_on_the_results": {"notes": ["The parameters are for atoms at rest. Velocities are for the γ ray of 77.3 keV. The splitting has the sign of eQVzz, for the ground level's tabulated quadrupole moment Q of +547 mb (Stone, IAEA, INDC(NDS)-0833, 2021).", "At Au the isomer shift comes out as +5.52 mm/s.", "At Au the calculation gives a contact hyperfine field of size 1.2 T.", "By Löwdin's projections in the DFT code, Au's d orbitals hold 9.59 electrons, and dxy + dx²−y² − (dxz + dyz)/2 − dz² is −0.03, with z along the axis of Vzz. These counts move charge from anions to cations, so they compare only between sites with like neighbours, and to about 0.03 electron. A positive imbalance makes Vzz more positive, but uneven p orbitals, which aren't counted, often outweigh it.", "The isomer shift is against a source in Pt, from the density at the nucleus by a straight line that is fitted to the measured shifts of 12 sites. It misses those by nearly a fifth of their range, so the shift isn't given as a value."]}, "run_times": {"this_property": ["r²SCAN single point with electric field gradients (14 atoms, 520 k-points, spin-polarised): 2.5 min on 16 vCPUs (Intel Xeon).", "r²SCAN single point with electric field gradients on a coarser k-mesh as a check (14 atoms, 270 k-points, spin-polarised): 52 s on 16 vCPUs (Intel Xeon).", "r²SCAN single point (14 atoms, 280 k-points, spin-polarised): 72 s on 16 vCPUs (AMD EPYC).", "Together these used 73 vCPU-minutes."]}}